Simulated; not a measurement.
{"kind": "a ferroelectric domain wall's energy and its barrier to moving", "material": "Hf₀.₅Zr₀.₅O₂ (ordered, in planes that alternate along c)", "phase": "the polar orthorhombic phase (Pca2₁), with its long axis a, its polar and spacer layers of oxygen stacked along b, and its polar axis c. Its non-polar parent is taken as the cubic fluorite", "condition": "a bulk crystal strained across its polar axis, by −3% in both directions, with c relaxed, as in a film", "wall": "180° wall on (100), with the tetragonal pattern kept and the polar layers in register", "domains": "B is A under the operation (−a,b,−c) about a cation's site of the cubic fluorite. The tetragonal pattern is the oxygen columns' alternating shift along a.", "route": "As the wall moves, each oxygen stays within its own tetrahedron of cations.", "method": "Plane-wave PAW DFT at 0 K, with no applied field and no zero-point energy, in our DFT code, whose builds are named with the runs below. The main method is r²SCAN+rVV10, on whose forces the structures were relaxed. The periodic cell has 120 sites and two walls, and is 51 Å long. Its first two vectors are the single domain's, and its third was free, under that domain's own stress, so that the energies are enthalpies. The two domains were joined at a plane and relaxed, from 1 start. The learned potential PET-MAD then relaxed 15 shaken or shifted copies of one wall, and found no other low form that passed our tests. The step is a climbing elastic band of 12 images, on which one wall moves by 2.55 Å to its next like place, everywhere at once. PET-MAD relaxed 6 starting paths, and DFT 1 of them, with steps that the potential proposed. For those starts and steps, a rough term for long-range electric fields was added to the potential. All that was done again in r²SCAN and PBEsol, each from its own relaxed crystal. The values in LDA and HSE06 are single points on the main method's structures, stretched to each one's own lattice, which tend to agree better than separate relaxations would. Our DFT code's energies are on a 4×4×1 k-mesh through Γ, where the relaxations had it shifted, at a cutoff of 540 eV (510 in HSE06). Its search for lower electronic states was on for each of those points, which were closed shells, without spin. A real wall moves far more easily, by small nuclei and with the help of heat.", "numerical_checks": "In a few early wurtzites and PbTiO₃, VASP's wall energies and barriers on the same structures lay within 3% of these. In 19 walls a search three times as wide changed no energy by over 0.1%, and lowered no barrier by over 3.4 mJ/m² (7%). In short cells of 17 wurtzites and PbTiO₃ the RPA's wall energies lay 3 to 14% over r²SCAN's, and its barriers within 9%. In AgI, CuI and CuBr its energies were 25 to 290% higher, and its barriers up to 41%. In nine fluorites its energies lay within 3%, but for the Pbca wall's, which were about 10 mJ/m² (35 to 71%) lower, and its barriers were up to 54% higher. In longer cells GaN's values moved by under 1%, and the energy and barrier of PbTiO₃'s 90° wall by 1.5 and 11%.", "series": ["The 180° wall on (100), with the tetragonal pattern kept and the polar layers in register, moving so that each oxygen stays within its own tetrahedron of cations, in bulk Hf₀.₅Zr₀.₅O₂ (ordered, in planes that alternate along c) that is strained across its polar axis, changing the biaxial strain"], "lab_check": "No measured wall energy, barrier or binding energy was found for HfO₂ or ZrO₂, so these values are unchecked. Of the first twelve 180° walls calculated in Hf₀.₅Zr₀.₅O₂, the main method's lowest is the one that is locally Pbca, which is the one that has been imaged (PMC8814215). That is a weak test, since earlier calculations agree. A preprint's line scans find more La at two of HfO₂'s walls than in the domains (arXiv:2603.15041), and our mark, set beforehand, was that La paired with a vacancy binds by over 0.05 eV at more than half of the walls. It does so at four of the six that were calculated, one of them by only 0.07 eV, and the other two give no binding, since the vacancy hops. That too is weak, as it tests only a sign, and our rule for telling a hop was settled after those runs.", "doubts": ["Some of these results are doubtful; see the notes after them."], "wall_energy_mJ_per_m2": {"r²SCAN+rVV10": 314.1, "r²SCAN": 293.4, "PBEsol": 273.7, "LDA": 281.3, "HSE06": 264.7}, "barrier_to_one_step_mJ_per_m2": {"r²SCAN+rVV10": 63.1, "r²SCAN": 68.3, "PBEsol": 70.7, "LDA": 67.7, "HSE06": 62.1}, "agreement": "The methods agree on the sign of the wall's energy, and span 16% of the largest value. The methods agree on the sign of the barrier, and span 12% of the largest value.", "frame": "The wall lies in the xy plane, with the domain A above it and B below, and a step moves it upwards, so that B grows. From the non-polar parent, A's cations are shifted against its anions towards +x, and B's towards −x, and at a 90° wall both towards +z as well. A row is a line of atoms along x.", "in_r²SCAN+rVV10": {"single_domain": {"lattice_Å": {"a": 5.093, "b": 4.888, "c": 5.169}, "tensile_stress_GPa": {"a": -16.6, "b": -15.1, "c": 0.0}, "change_of_polarisation_as_the_wall_passes_by_Berry_phases_µC_per_cm2": 127.5}, "expansion_across_the_wall_pm": -1, "offset_of_A's_cation_lattice_from_B's_along_x_and_y_pm": [38, 28], "rows_across_the_wall": {"columns": "element, height above the wall (Å), shift along x (Å) from the middle of its four cations in the cubic parent", "rows": ["O -7.6 0.611", "O -7.6 0.003", "O -5.1 0.594", "O -5.1 0.008", "O -2.5 0.508", "O -2.5 0.002", "O 0.0 0.000", "O 0.0 0.000", "O 2.6 -0.508", "O 2.6 -0.002", "O 5.1 -0.594", "O 5.1 -0.007", "O 7.6 -0.611", "O 7.6 -0.004"]}, "bonds_and_charges": {"about": "An ion's neighbours are the counter-ions within 1.27 times the mean of its three shortest bonds.", "in_a_domain": {"O": {"least_and_most_Bader_charge": [-1.36, -1.34]}, "Hf": {"ions_by_number_of_neighbours": {"7": 2}, "shortest_mean_longest_bond_Å": [2.003, 2.118, 2.188], "least_and_most_Bader_charge": [2.72, 2.72]}, "Zr": {"ions_by_number_of_neighbours": {"7": 2}, "shortest_mean_longest_bond_Å": [2.004, 2.134, 2.207], "least_and_most_Bader_charge": [2.68, 2.68]}}, "within_2.9_Å_of_the_wall": {"O": {"least_and_most_Bader_charge": [-1.37, -1.33]}, "Hf": {"ions_by_number_of_neighbours": {"7": 2}, "shortest_mean_longest_bond_Å": [2.007, 2.118, 2.192], "least_and_most_Bader_charge": [2.72, 2.72]}, "Zr": {"ions_by_number_of_neighbours": {"7": 2}, "shortest_mean_longest_bond_Å": [2.019, 2.122, 2.244], "least_and_most_Bader_charge": [2.68, 2.68]}}, "the_same_at_the_top_of_the_step": {"Hf": {"ions_by_number_of_neighbours": {"7": 2, "8": 1}, "shortest_mean_longest_bond_Å": [2.011, 2.14, 2.25], "least_and_most_Bader_charge": [2.72, 2.74]}, "Zr": {"ions_by_number_of_neighbours": {"6": 1, "7": 2}, "shortest_mean_longest_bond_Å": [1.995, 2.111, 2.219], "least_and_most_Bader_charge": [2.67, 2.69]}, "O": {"least_and_most_Bader_charge": [-1.36, -1.33]}}}, "step": {"wall's_area_in_the_cell_Å2": 25.3, "images'_energies_meV": [0, 6, 22, 45, 68, 89, 99, 100, 85, 64, 40, 18, 4, 0], "share_of_the_step's_dipole_by_formal_charges": [0.0, 0.04, 0.1, 0.17, 0.27, 0.37, 0.47, 0.52, 0.68, 0.79, 0.87, 0.94, 0.97, 1.0], "furthest_move": "O, by 0.72 Å", "order": "The cell's 2 moving rows go one after another.", "field_that_would_tilt_every_image_below_the_start_to_first_order_MV_per_cm": 5.0}}, "in_r²SCAN": {"lattice_Å": {"a": 5.108, "b": 4.899, "c": 5.181}, "tensile_stress_GPa": {"a": -16.1, "b": -15.0, "c": 0.0}, "change_of_polarisation_as_the_wall_passes_by_Berry_phases_µC_per_cm2": 124.7}, "in_PBEsol": {"lattice_Å": {"a": 5.085, "b": 4.883, "c": 5.165}, "tensile_stress_GPa": {"a": -15.9, "b": -14.5, "c": 0.0}, "change_of_polarisation_as_the_wall_passes_by_Berry_phases_µC_per_cm2": 127.9}, "band_edges": {"about": "On the k-mesh, with the potentials lined up in the middles of the domains.", "r²SCAN+rVV10": {"gap_of_a_single_domain_eV": 4.481, "gap_of_the_cell_with_walls_eV": 4.153, "shifts_of_its_valence_and_conduction_edges_eV": [0.16, -0.17]}, "HSE06": {"gap_of_a_single_domain_eV": 5.609, "gap_of_the_cell_with_walls_eV": 5.299, "shifts_of_its_valence_and_conduction_edges_eV": [0.17, -0.14]}}, "structure_in_r²SCAN+rVV10": {"about": "The atoms within 5.5 Å of the plane where the domains were joined, in Å.", "cell": [[5.169, 0.0, 0.0], [0.0, 4.888, 0.0], [0.252, 0.022, 50.915]], "atoms": ["O 1.116 3.755 -5.150", "O 3.721 3.743 -5.029", "O 1.702 1.460 -4.483", "Hf -0.171 2.396 -3.980", "Zr 2.410 -0.227 -3.649", "O 1.113 3.308 -2.617", "O 3.725 3.311 -2.459", "O 1.588 0.763 -2.008", "O 4.262 0.753 -3.099", "Hf -0.139 -0.240 -1.416", "Zr 2.398 2.382 -1.114", "O 1.270 3.781 -0.077", "O 3.899 3.550 0.077", "O 1.313 1.364 0.463", "O 3.855 1.079 -0.464", "Hf 0.139 2.683 1.416", "Zr 2.772 0.061 1.114", "O 1.444 4.020 2.459", "O 4.056 4.023 2.617", "O 0.908 1.689 3.099", "O 3.581 1.680 2.008", "Hf 0.171 0.048 3.980", "Zr 2.760 2.670 3.650", "O 1.448 3.588 5.030", "O 4.054 3.576 5.150", "O 3.468 0.983 4.483"]}, "notes_on_the_results": {"doubts": ["In r²SCAN+rVV10: The cell's two walls aren't alike, so the energy rests on their mean, while the step is one's."]}, "run_times": ["r²SCAN+rVV10 relaxation of the unit cell in our DFT code, with starts or steps proposed by the learned potential PET-MAD, and its Berry phases, 2 runs (12 atoms): 55 to 87 s each on 8 vCPUs (AMD EPYC).", "r²SCAN+rVV10 relaxations and elastic bands of a clean wall in our DFT code, with starts or steps proposed by the learned potential PET-MAD and a rough term for long-range fields (120 atoms): 3,807 s on 16 vCPUs (AMD EPYC).", "r²SCAN+rVV10 elastic band in our DFT code, repeated with more images, with starts or steps proposed by the learned potential PET-MAD, 2 runs (120 atoms): 1,601 to 6,003 s each on 16 vCPUs (AMD EPYC, Intel Xeon).", "r²SCAN+rVV10 single points in our DFT code, with a search for lower electronic states (120 atoms): 839 s on 16 vCPUs (Intel Xeon).", "LDA relaxation of the unit cell in our DFT code, with starts or steps proposed by the learned potential PET-MAD, and its Berry phases, 2 runs (12 atoms): 55 to 130 s each on 8 vCPUs (AMD EPYC).", "LDA single points in our DFT code, with a search for lower electronic states (120 atoms): 528 s on 16 vCPUs (Intel Xeon).", "HSE06 relaxation of the unit cell in our DFT code, with starts or steps proposed by the learned potential PET-MAD, 2 runs (12 atoms): 60 to 137 s each on 8 vCPUs (AMD EPYC).", "HSE06 single points in our DFT code, with a search for lower electronic states (120 atoms): 115 s on one H100.", "r²SCAN relaxation of the unit cell in our DFT code, with starts or steps proposed by the learned potential PET-MAD, and its Berry phases, 2 runs (12 atoms): 61 to 90 s each on 8 vCPUs (AMD EPYC).", "r²SCAN relaxations and elastic bands of a clean wall in our DFT code, with starts or steps proposed by the learned potential PET-MAD and a rough term for long-range fields (120 atoms): 6,871 s on 16 vCPUs (Intel Xeon).", "r²SCAN single points in our DFT code, with a search for lower electronic states (120 atoms): 659 s on 16 vCPUs (AMD EPYC).", "PBEsol relaxation of the unit cell in our DFT code, with starts or steps proposed by the learned potential PET-MAD, and its Berry phases, 2 runs (12 atoms): 62 to 88 s each on 8 vCPUs (AMD EPYC).", "PBEsol relaxations and elastic bands of a clean wall in our DFT code, with starts or steps proposed by the learned potential PET-MAD and a rough term for long-range fields (120 atoms): 2,421 s on 16 vCPUs (AMD EPYC).", "PBEsol single points in our DFT code, with a search for lower electronic states (120 atoms): 195 s on 16 vCPUs (AMD EPYC)."]}